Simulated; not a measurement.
{"compound": "Ga2(C4H7O3)2(Me)4", "formula": "C12H26Ga2O6", "g_per_mol": 405.8, "ligands_with_charges_guessed_from_their_bond_lengths": {"C4H7O3": "COC(=O)C(C)[O-], bound by 1 O to 2 metal atoms", "Me": "[CH3-], bound by 1 C"}, "crystal": "The start is a measured structure (at 120 K, Horeglad et al., 2016, doi:10.1039/C5PY02005K; COD 1542282). As it's used here, it's in P2_1/c and is made of molecules, with 2 C12H26Ga2O6 in a primitive cell.", "method": "Plane-wave PAW DFT in VASP 6.6.1, at 520 eV, without spin–orbit coupling. rev-vdW-DF2 relaxed the crystal, with its cell and in its starting symmetry unless a mode at Γ proved clearly unstable, and the free molecule. r²SCAN-D4, r²SCAN+rVV10 and, in all but the dearest crystals, PBE0-D4 are single points on those structures. The compound is taken to stay this crystal and to evaporate whole: melting, other crystal forms, the loss of a ligand and decomposition weren't calculated, so a value doesn't show that it can be sublimed. Each molecule is in a cube that keeps it over 9 Å from its images, with a dipole correction. The crystal's k-mesh is 2×2×2 for its energies, in a primitive cell of 8.1×8.2×12.7 Å. PBE0's exact exchange is cut off at 7 Å in both phases. No other size of molecule was tried in the vapour. Every method shares rev-vdW-DF2's harmonic vibrations. The crystal has no thermal expansion or disorder, which overstates the entropy of sublimation and the pressure. The gas is ideal, with one conformer and any mirror image. Above its melting point the real pressure is the liquid's, which is lower. The vibrations come from finite differences, of 0.007 Å in the gas and 0.015 Å in the crystal, in a cell of 184 atoms at one k-point, with Phonopy and no dipole–dipole correction. Imaginary modes count as real, and none as under 8 cm⁻¹. By our own approximation, each group that can turn has a weak further spring, so that its entropy tends to a free rotor's and doesn't grow without limit.", "known_errors": ["In a check against measurements, rev-vdW-DF2 met our marks for enthalpies and temperatures, but missed our mark for changes between like compounds. They're mostly halides, carbonyls, cyclopentadienyls and β-diketonates, with no amide or alkoxide. Some vibrations, single points and gases' shapes were redone after its first scores.", "On 69 measured crystals the enthalpy's mean error was 13% in rev-vdW-DF2, 13% in r²SCAN-D4, 19% in r²SCAN+rVV10 and 11% in PBE0-D4, with biases of +8%, +3%, +17% and +3%. Part of that is the measurements', as two of one compound differ by 13% on average, in the 39 that have several. In rev-vdW-DF2 the change between 92 like pairs was off by 14 kJ/mol (81% of its mean size), with the right sign in 40 of the 53 changes of 10 kJ/mol or more.", "On 29, the kelvins at which a measured pressure is reached were off by 8%, 12%, 8% and 12%, in that order of methods, and the pressures by a mean 1.0, 1.6, 1.0 and 1.7 powers of ten. For the 16 metal-organics, hypothetical packings included, log10 of the calculated pressure over the measured one averaged +1.2, +1.9, +0.1 and +2.4, and 9 M(acac)3's entropies of sublimation were 12 to 20% too high, which r²SCAN+rVV10's high enthalpies offset.", "Hypothetical packings were off by 24% in 25 enthalpies and 15% in 6 temperatures, in rev-vdW-DF2. The worst temperature, ZrBr4's, was off by -44%.", "A second DFT program, our DFT code, repeated 44 early crystals' static energies on the same structures. It differed by a mean 1.5% in r²SCAN+rVV10, but was always lower in rev-vdW-DF2: by 4 to 7% for compounds with carbon, and by up to 18% for halides.", "In small crystals, 680 eV (six tested) or finer grids (five) moved the static energies by 0.6% at most. Another 3 Å on the least vacuum and the mesh's least repeat (eleven) moved them by up to 0.3%, or 2% in SbI3. A larger cell for the vibrations moved six crystals' entropies by up to 1.6%, and their lowest optical modes by up to 7%, but in 39 whose first cell had forces of over 0.04 eV/Å it moved the entropy by up to 6%, and in 17 of those a low mode by 10 to 58%. ", "For a random 30 early molecules of over 35 atoms, a longer search of the gas's shapes, from another seed, gained at most 0.6 kJ/mol (0.3% of the static energy). "], "spin": {"net_unpaired_electrons": "0", "about": "No other spin of the crystal's own molecule was calculated. The monomer's spin was chosen separately."}, "sublimation": [{"change": "Ga2(C4H7O3)2(Me)4, crystal → Ga2(C4H7O3)2(Me)4, gas", "static_energy_kJ_per_mol": {"rev-vdW-DF2": 140.6, "r²SCAN-D4": 136.0, "r²SCAN+rVV10": 150.2, "PBE0-D4": 132.7, "range": "17.5 kJ/mol, 13% of their mean size"}, "enthalpy_at_298_K_kJ_per_mol": {"rev-vdW-DF2": 134.1, "r²SCAN-D4": 129.5, "r²SCAN+rVV10": 143.7, "PBE0-D4": 126.2, "range": "17.5 kJ/mol, 13% of their mean size"}, "entropy_at_298_K_and_1_bar_J_per_mol_K": 276, "zero_point_change_kJ_per_mol": -7.6}, {"change": "1/2 Ga2(C4H7O3)2(Me)4, crystal → GaC6H13O3 (the monomer), gas", "static_energy_kJ_per_mol": {"rev-vdW-DF2": 126.9, "r²SCAN-D4": 130.1, "r²SCAN+rVV10": 139.0, "PBE0-D4": 126.5, "range": "12.5 kJ/mol, 10% of their mean size"}, "enthalpy_at_298_K_kJ_per_mol": {"rev-vdW-DF2": 119.8, "r²SCAN-D4": 123.0, "r²SCAN+rVV10": 131.9, "PBE0-D4": 119.4, "range": "12.5 kJ/mol, 10% of their mean size"}, "entropy_at_298_K_and_1_bar_J_per_mol_K": 232, "zero_point_change_kJ_per_mol": -6.3}], "vapour_pressure_over_the_crystal": {"°C": [25, 75, 125, 175], "log10_Pa": {"r²SCAN-D4": [-3.2, 0.0, 2.4, 4.3], "r²SCAN+rVV10": [-5.6, -2.0, 0.6, 2.7], "PBE0-D4": [-2.7, 2.8, 4.7]}, "K_at_which_it_is_133_Pa_(1_Torr)": {"rev-vdW-DF2": 403, "r²SCAN-D4": 391, "r²SCAN+rVV10": 434, "PBE0-D4": 381, "range": "53 K, 13% of their mean size"}, "share_of_the_molecules_there": {"Ga2(C4H7O3)2(Me)4": {"rev-vdW-DF2": 0.73, "r²SCAN-D4": 0.96, "r²SCAN+rVV10": 0.88, "PBE0-D4": 0.96}, "GaC6H13O3 (the monomer)": {"rev-vdW-DF2": 0.27, "r²SCAN-D4": 0.037, "r²SCAN+rVV10": 0.12, "PBE0-D4": 0.043}}}, "parts_of_the_first_static_energy_kJ_per_mol": {"parting_the_rigid_molecules_in_rev-vdW-DF2": 145.3, "their_relaxing_in_the_gas_in_rev-vdW-DF2": -4.8, "the_D4_term_of_r²SCAN-D4": 77.3, "the_D4_term_of_PBE0-D4": 130.0}, "in_rev-vdW-DF2": {"mean_bonds_Å": {"measured": {"Ga–O": 1.985, "Ga–C": 1.96}, "relaxed_crystal": {"Ga–O": 2.018, "Ga–C": 1.969}, "gas": {"Ga–O": 2.021, "Ga–C": 1.968}}, "crystal": {"density_g_per_cm3": 1.598, "short_contacts_between_molecules_Å": {"O···H": 2.45, "H···H": 2.27, "C···H": 2.87, "Ga···C": 4.23}, "lowest_optical_modes_at_Γ_cm-1": "25 32 42 43 46 54 55 58 64 69 73 73", "space_group": "P2_1/c", "hall_symbol": "-P 2ybc", "cell_Å_and_degrees": [8.109, 8.171, 12.748, 90.0, 93.127, 90.0], "fractional_sites": "Ga 0.5760 0.6116 0.4150; O 0.8653 0.5177 0.3800; O 0.9738 0.2633 0.3697; O 0.6374 0.4253 0.5083; C 0.8657 0.3717 0.4040; C 0.1002 0.3301 0.3045; C 0.8222 0.2073 0.5683; C 0.7391 0.2973 0.4743; C 0.5067 0.5335 0.2729; C 0.6587 0.8227 0.4697; H 0.0429 0.4087 0.2428; H 0.1584 0.2234 0.2701; H 0.1889 0.4013 0.3544; H 0.8997 0.2928 0.6158; H 0.8990 0.1059 0.5419; H 0.7265 0.1557 0.6167; H 0.6664 0.2080 0.4248; H 0.5949 0.5681 0.2141; H 0.3848 0.5848 0.2485; H 0.4952 0.3990 0.2724; H 0.6549 0.8270 0.5558; H 0.5838 0.9244 0.4365; H 0.7874 0.8405 0.4490"}, "gas": {"Ga2(C4H7O3)2(Me)4": {"search": "The learned potential OrbMol-v2 relaxed 40 shaken starts, with any groups turned, and no other isomer tried. DFT relaxed the shape that it has in the crystal's start, and the potential's lowest. The first ended lower, by 0.4 kJ/mol.", "ligand_atoms_at_bonding_distance": "Ga has 2 C and 2 O (×2)", "dipole_D": 0.0, "symmetry_within_0.3_Å": {"symmetry_number": 1}, "lowest_modes_cm-1": "21 35 38 49 50 55 72 73 75 76 84 89", "structure_Å": "Ga -0.011 1.558 -0.250; Ga 0.011 -1.558 0.250; O -1.970 2.643 0.993; O 1.970 -2.643 -0.993; O -3.011 2.109 2.934; O 3.011 -2.109 -2.934; O -1.078 0.149 0.641; O 1.078 -0.149 -0.641; C -2.259 1.821 1.854; C 2.259 -1.821 -1.854; C -3.454 3.486 3.031; C 3.454 -3.486 -3.031; C -2.960 -0.603 1.965; C 2.960 0.603 -1.965; C -1.786 0.372 1.834; C 1.786 -0.372 -1.834; C 1.149 2.508 1.026; C -0.771 2.003 -2.009; C -1.149 -2.508 -1.026; C 0.771 -2.003 2.009; H -2.587 4.159 3.069; H -4.033 3.538 3.958; H -4.076 3.744 2.164; H 2.587 -4.159 -3.069; H 4.033 -3.538 -3.958; H 4.076 -3.744 -2.164; H -3.637 -0.490 1.105; H -3.518 -0.426 2.894; H -2.579 -1.634 1.974; H 3.637 0.490 -1.105; H 3.518 0.426 -2.894; H 2.579 1.634 -1.974; H -1.123 0.255 2.722; H 1.123 -0.255 -2.722; H 0.792 3.532 1.207; H 2.180 2.557 0.646; H 1.173 1.971 1.988; H -1.379 1.161 -2.373; H 0.008 2.219 -2.756; H -1.419 2.887 -1.926; H -0.792 -3.532 -1.207; H -2.180 -2.557 -0.646; H -1.173 -1.971 -1.988; H 1.379 -1.161 2.373; H -0.008 -2.219 2.756; H 1.419 -2.887 1.926"}, "GaC6H13O3 (the monomer)": {"search": "The learned potential OrbMol-v2 relaxed 40 shaken starts, with its groups turned and its ligands swung about the metal. DFT relaxed the shape that it has in the crystal's start, and the potential's lowest. The second ended lower, by 0.4 kJ/mol.", "net_unpaired_electrons": 0, "ligand_atoms_at_bonding_distance": "Ga has 2 C and 2 O", "dipole_D": 4.23, "symmetry_within_0.3_Å": {"symmetry_number": 1, "is_chiral": true}, "lowest_modes_cm-1": "39 44 51 63 116 124 128 137 145 162 188 226", "structure_Å": "Ga 0.804 -1.005 0.279; O -0.285 0.178 -1.154; O -1.462 2.099 -1.158; O 0.465 0.484 1.394; C -0.734 1.169 -0.549; C -1.727 1.892 -2.574; C -0.420 -2.519 0.581; C 2.662 -1.014 -0.358; C -1.837 1.246 1.688; C -0.493 1.377 0.940; H -0.780 1.850 -3.127; H -2.325 2.754 -2.880; H -2.281 0.955 -2.716; H -0.159 -3.033 1.519; H -0.359 -3.254 -0.236; H -1.460 -2.171 0.664; H 2.956 -0.006 -0.681; H 2.799 -1.713 -1.196; H 3.336 -1.322 0.456; H -2.256 0.239 1.540; H -2.567 1.998 1.353; H -1.641 1.383 2.760; H -0.141 2.427 1.053"}}}, "run_times": ["r²SCAN single point on a molecule, to choose its spin, in VASP, 2 runs (23 to 46 atoms): 63 to 69 s each on 16 vCPUs (AMD EPYC).", "rev-vdW-DF2 relaxation of a crystal and its cell in VASP (92 atoms): 499 s on 16 vCPUs (AMD EPYC).", "rev-vdW-DF2 force constants of a crystal by finite differences in VASP, 3 runs (184 atoms): 3,945 to 4,644 s each on 16 vCPUs (AMD EPYC).", "phonons and free energies from the force constants, in Phonopy (92 atoms): 6 s on 4 vCPUs (Intel Xeon).", "single points on a crystal, up to r²SCAN+rVV10, in VASP (92 atoms): 417 s on 16 vCPUs (AMD EPYC).", "single points on a crystal, up to PBE0, in VASP (92 atoms): 2,992 s on 16 vCPUs (AMD EPYC).", "rev-vdW-DF2 single point on a molecule in its crystal's shape, in VASP (46 atoms): 173 s on 16 vCPUs (AMD EPYC).", "a search of a molecule's shapes, with the learned potential OrbMol-v2, 4 runs (23 to 46 atoms): 28 to 221 s each on 8 vCPUs (AMD EPYC, Intel Xeon).", "rev-vdW-DF2 relaxation of a molecule in VASP, 4 runs (23 to 46 atoms): 349 to 1,325 s each on 16 vCPUs (AMD EPYC).", "rev-vdW-DF2 force constants of a molecule by finite differences in VASP, 7 runs (23 to 46 atoms): 1,282 to 2,802 s each on 16 vCPUs (AMD EPYC).", "single points on a molecule, up to r²SCAN+rVV10, in VASP, 2 runs (23 to 46 atoms): 249 to 459 s each on 16 vCPUs (AMD EPYC).", "single points on a molecule, up to PBE0, in VASP, 2 runs (23 to 46 atoms): 108 to 528 s each on 16 vCPUs (AMD EPYC)."]}